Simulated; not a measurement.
{"material": "amorphous Y₀.₆P₀.₄O₁.₉ on 4H-SiC", "family": "amorphous insulators on GaN and silicon carbide", "design": {"channel": "4H-SiC", "host": "Y", "guest": "P", "share": 0.4, "nitrogen": 0}, "what": "one periodic stack of amorphous Y₀.₆P₀.₄O₁.₉ and 4H-SiC(0001), with two interfaces", "formula": "Y19C120H24O73P13Si120", "method": "Quenched from the melt with the learned potential PET-MAD, and partly relaxed in r²SCAN with the channel's inner planes held. The barriers use this stack's line-up, HSE06 edges for the channel, and dielectric-dependent PBE0 edges for the vibrating glass. The channel is two mirrored halves, whose backs are capped with hydrogen and face each other across a gap.", "check_against_measurements": {"summary": "Barriers for holes were compared with 18 photoemission values from three groups, mostly of simple oxides on GaN. A change of insulator within one group's values was 0.63 eV off, against 1.03 eV for predicting no change, but among the metal oxides alone it was hardly better than predicting no change. Barriers for electrons failed the same check (1.6 eV off, no better than no change), and oxynitrides, the interface's own dipole and the other properties are unchecked.", "properties": {"barrier for holes": {"bar": "missed, with an error in a change of 0.63 eV, where 0.5 was allowed and predicting no change gives 1.03", "least_change_taken_as_resolved": "0.65 eV"}}, "failed": {"barrier for electrons": "an error in a change of 1.63 eV, against a bar of 0.50 and 1.60 for predicting no change"}}, "known_limit": "Against 12 measured cases on GaN and SiC, ten of this method's conduction edges were within about 0.8 eV, as often high as low. MgO's was about 3 eV too low, and that of an oxide of Al and Ti 1.5 eV too high. So a change in the barrier for electrons between insulators was no better than predicting none.", "caveats": ["By our own rule, a cell is partly crystallised if its cations' strongest Bragg peak is over half a perfect crystal's. Glassy ones have 0.15 to 0.4 of it, and some lie between.", "The hybrid's gaps of these glasses can miss those of real films by about 2 eV either way. Silica's is 9.9 eV against a measured 8.9 (Afanas'ev and Stesmans, 2000), and MgO's barriers on GaN are 2.3 eV for holes and 0.1 for electrons, against a measured 1.2 and 2.8 (Supardan and colleagues, 2019)."], "quench_ps": 13.8, "partly_crystallised": false, "strongest_bragg_peak_of_the_cations": 0.204, "barriers_ev": {"electrons": 2.017, "holes": 2.306}, "r2scan_gap_at_one_k_point_ev": 2.396, "largest_force_left_ev_angstrom": 0.113, "structure_from_learned_potential": {"lattice_angstrom": [[9.228, 5.328, 0.0], [-9.228, 5.328, 0.0], [0.0, 0.0, 44.298]], "sites_fractional": [["Si", 0.0019, 0.5037, 0.6206], ["Si", 0.1722, 0.8363, 0.62], ["Si", 0.9951, 0.9977, 0.619], ["Si", 0.1687, 0.3367, 0.6199], ["Si", 0.3342, 0.67, 0.6203], ["Si", 0.3337, 0.1685, 0.6206], ["Si", 0.507, 0.5104, 0.6211], ["Si", 0.6644, 0.8419, 0.6187], ["Si", 0.5044, 0.0065, 0.6159], ["Si", 0.6706, 0.337, 0.6173], ["Si", 0.8361, 0.6705, 0.6181], ["Si", 0.8358, 0.1703, 0.6159], ["C", 0.1683, 0.6683, 0.605], ["C", 0.3365, 0.0054, 0.6051], ["C", 0.1669, 0.1676, 0.6061], ["C", 0.3364, 0.5032, 0.6059], ["C", 0.4973, 0.8368, 0.6041], ["C", 0.5016, 0.3376, 0.6068], ["C", 0.6693, 0.674, 0.6049], ["C", 0.8329, 0.0034, 0.6035], ["C", 0.6698, 0.1713, 0.6027], ["C", 0.8347, 0.5021, 0.6045], ["C", 0.0043, 0.8361, 0.6047], ["C", 0.0029, 0.337, 0.605], ["Si", 0.1668, 0.6667, 0.5625], ["Si", 0.3332, 0.0007, 0.5619], ["Si", 0.1669, 0.1668, 0.5626], ["Si", 0.3339, 0.5007, 0.5627], ["Si", 0.4989, 0.8333, 0.5616], ["Si", 0.4999, 0.3344, 0.5626], ["Si", 0.6668, 0.6679, 0.5622], ["Si", 0.8332, 0.0002, 0.5613], ["Si", 0.6672, 0.1674, 0.5606], ["Si", 0.8338, 0.5005, 0.5618], ["Si", 0.0009, 0.8337, 0.5621], ["Si", 0.0011, 0.3344, 0.562], ["C", 0.1667, 0.5, 0.5477], ["C", 0.3333, 0.8333, 0.5477], ["C", 0.1667, 1.0, 0.5477], ["C", 0.3333, 0.3333, 0.5477], ["C", 0.5, 0.6667, 0.5477], ["C", 0.5, 0.1667, 0.5477], ["C", 0.6667, 0.5, 0.5477], ["C", 0.8333, 0.8333, 0.5477], ["C", 0.6667, 1.0, 0.5477], ["C", 0.8333, 0.3333, 0.5477], ["C", 0.0, 0.6667, 0.5477], ["C", 0.0, 0.1667, 0.5477], ["Si", 0.1667, 0.5, 0.505], ["Si", 0.3333, 0.8333, 0.505], ["Si", 0.1667, 1.0, 0.505], ["Si", 0.3333, 0.3333, 0.505], ["Si", 0.5, 0.6667, 0.505], ["Si", 0.5, 0.1667, 0.505], ["Si", 0.6667, 0.5, 0.505], ["Si", 0.8333, 0.8333, 0.505], ["Si", 0.6667, 1.0, 0.505], ["Si", 0.8333, 0.3333, 0.505], ["Si", 0.0, 0.6667, 0.505], ["Si", 0.0, 0.1667, 0.505], ["C", 0.1667, 0.6667, 0.4907], ["C", 0.3333, 0.0, 0.4907], ["C", 0.1667, 0.1667, 0.4907], ["C", 0.3333, 0.5, 0.4907], ["C", 0.5, 0.8333, 0.4907], ["C", 0.5, 0.3333, 0.4907], ["C", 0.6667, 0.6667, 0.4907], ["C", 0.8333, 0.0, 0.4907], ["C", 0.6667, 0.1667, 0.4907], ["C", 0.8333, 0.5, 0.4907], ["C", 0.0, 0.8333, 0.4907], ["C", 0.0, 0.3333, 0.4907], ["Si", 0.1667, 0.6667, 0.4481], ["Si", 0.3333, 0.0, 0.4481], ["Si", 0.1667, 0.1667, 0.4481], ["Si", 0.3333, 0.5, 0.4481], ["Si", 0.5, 0.8333, 0.4481], ["Si", 0.5, 0.3333, 0.4481], ["Si", 0.6667, 0.6667, 0.4481], ["Si", 0.8333, 0.0, 0.4481], ["Si", 0.6667, 0.1667, 0.4481], ["Si", 0.8333, 0.5, 0.4481], ["Si", 0.0, 0.8333, 0.4481], ["Si", 0.0, 0.3333, 0.4481], ["C", 1.0, 0.5, 0.434], ["C", 0.1667, 0.8333, 0.434], ["C", 0.0, 0.0, 0.434], ["C", 0.1667, 0.3333, 0.434], ["C", 0.3333, 0.6667, 0.434], ["C", 0.3333, 0.1667, 0.434], ["C", 0.5, 0.5, 0.434], ["C", 0.6667, 0.8333, 0.434], ["C", 0.5, 1.0, 0.434], ["C", 0.6667, 0.3333, 0.434], ["C", 0.8333, 0.6667, 0.434], ["C", 0.8333, 0.1667, 0.434], ["Si", 1.0, 0.5, 0.3913], ["Si", 0.1667, 0.8333, 0.3913], ["Si", 0.0, 0.0, 0.3913], ["Si", 0.1667, 0.3333, 0.3913], ["Si", 0.3333, 0.6667, 0.3913], ["Si", 0.3333, 0.1667, 0.3913], ["Si", 0.5, 0.5, 0.3913], ["Si", 0.6667, 0.8333, 0.3913], ["Si", 0.5, 1.0, 0.3913], ["Si", 0.6667, 0.3333, 0.3913], ["Si", 0.8333, 0.6667, 0.3913], ["Si", 0.8333, 0.1667, 0.3913], ["C", 0.1667, 0.6667, 0.377], ["C", 0.3333, 0.0, 0.377], ["C", 0.1667, 0.1667, 0.377], ["C", 0.3333, 0.5, 0.377], ["C", 0.5, 0.8333, 0.377], ["C", 0.5, 0.3333, 0.377], ["C", 0.6667, 0.6667, 0.377], ["C", 0.8333, 0.0, 0.377], ["C", 0.6667, 0.1667, 0.377], ["C", 0.8333, 0.5, 0.377], ["C", 0.0, 0.8333, 0.377], ["C", 0.0, 0.3333, 0.377], ["H", 0.1667, 0.6667, 0.3529], ["H", 0.3333, 0.0, 0.3529], ["H", 0.1667, 0.1667, 0.3529], ["H", 0.3333, 0.5, 0.3529], ["H", 0.5, 0.8333, 0.3529], ["H", 0.5, 0.3333, 0.3529], ["H", 0.6667, 0.6667, 0.3529], ["H", 0.8333, 0.0, 0.3529], ["H", 0.6667, 0.1667, 0.3529], ["H", 0.8333, 0.5, 0.3529], ["H", 0.0, 0.8333, 0.3529], ["H", 0.0, 0.3333, 0.3529], ["Si", 0.9999, 0.4982, 0.0036], ["Si", 0.1587, 0.8294, 0.0004], ["Si", 0.9973, 0.0038, 0.0013], ["Si", 0.1659, 0.3325, 0.0037], ["Si", 0.3356, 0.6699, 0.9978], ["Si", 0.3282, 0.1657, 0.9982], ["Si", 0.503, 0.4993, 0.9978], ["Si", 0.6656, 0.8347, 0.9989], ["Si", 0.4997, 0.9978, 0.9984], ["Si", 0.6646, 0.3299, 0.9998], ["Si", 0.8343, 0.6708, 0.0014], ["Si", 0.8325, 0.1674, 0.003], ["C", 0.1671, 0.6671, 0.0137], ["C", 0.3298, 0.9971, 0.0122], ["C", 0.1659, 0.1674, 0.0155], ["C", 0.335, 0.5019, 0.0127], ["C", 0.4985, 0.8325, 0.0139], ["C", 0.4981, 0.3315, 0.0132], ["C", 0.6667, 0.6673, 0.0137], ["C", 0.8298, 0.0003, 0.0149], ["C", 0.6647, 0.1645, 0.0144], ["C", 0.833, 0.5012, 0.014], ["C", 0.999, 0.8356, 0.0149], ["C", 0.9991, 0.3327, 0.0168], ["Si", 0.1678, 0.6675, 0.057], ["Si", 0.3327, 0.9995, 0.056], ["Si", 0.1671, 0.1669, 0.0575], ["Si", 0.3347, 0.5011, 0.0564], ["Si", 0.4997, 0.8331, 0.0563], ["Si", 0.4993, 0.333, 0.0561], ["Si", 0.6664, 0.6666, 0.0565], ["Si", 0.8321, 0.9998, 0.0572], ["Si", 0.6656, 0.1656, 0.057], ["Si", 0.8327, 0.5002, 0.0571], ["Si", 0.0001, 0.8339, 0.0574], ["Si", 0.9997, 0.3328, 0.0585], ["C", 0.1667, 0.5, 0.0709], ["C", 0.3333, 0.8333, 0.0709], ["C", 0.1667, 1.0, 0.0709], ["C", 0.3333, 0.3333, 0.0709], ["C", 0.5, 0.6667, 0.0709], ["C", 0.5, 0.1667, 0.0709], ["C", 0.6667, 0.5, 0.0709], ["C", 0.8333, 0.8333, 0.0709], ["C", 0.6667, 1.0, 0.0709], ["C", 0.8333, 0.3333, 0.0709], ["C", 0.0, 0.6667, 0.0709], ["C", 0.0, 0.1667, 0.0709], ["Si", 0.1667, 0.5, 0.1137], ["Si", 0.3333, 0.8333, 0.1137], ["Si", 0.1667, 1.0, 0.1137], ["Si", 0.3333, 0.3333, 0.1137], ["Si", 0.5, 0.6667, 0.1137], ["Si", 0.5, 0.1667, 0.1137], ["Si", 0.6667, 0.5, 0.1137], ["Si", 0.8333, 0.8333, 0.1137], ["Si", 0.6667, 1.0, 0.1137], ["Si", 0.8333, 0.3333, 0.1137], ["Si", 0.0, 0.6667, 0.1137], ["Si", 0.0, 0.1667, 0.1137], ["C", 0.1667, 0.6667, 0.1279], ["C", 0.3333, 0.0, 0.1279], ["C", 0.1667, 0.1667, 0.1279], ["C", 0.3333, 0.5, 0.1279], ["C", 0.5, 0.8333, 0.1279], ["C", 0.5, 0.3333, 0.1279], ["C", 0.6667, 0.6667, 0.1279], ["C", 0.8333, 0.0, 0.1279], ["C", 0.6667, 0.1667, 0.1279], ["C", 0.8333, 0.5, 0.1279], ["C", 0.0, 0.8333, 0.1279], ["C", 0.0, 0.3333, 0.1279], ["Si", 0.1667, 0.6667, 0.1705], ["Si", 0.3333, 0.0, 0.1705], ["Si", 0.1667, 0.1667, 0.1705], ["Si", 0.3333, 0.5, 0.1705], ["Si", 0.5, 0.8333, 0.1705], ["Si", 0.5, 0.3333, 0.1705], ["Si", 0.6667, 0.6667, 0.1705], ["Si", 0.8333, 0.0, 0.1705], ["Si", 0.6667, 0.1667, 0.1705], ["Si", 0.8333, 0.5, 0.1705], ["Si", 0.0, 0.8333, 0.1705], ["Si", 0.0, 0.3333, 0.1705], ["C", 1.0, 0.5, 0.1846], ["C", 0.1667, 0.8333, 0.1846], ["C", 0.0, 0.0, 0.1846], ["C", 0.1667, 0.3333, 0.1846], ["C", 0.3333, 0.6667, 0.1846], ["C", 0.3333, 0.1667, 0.1846], ["C", 0.5, 0.5, 0.1846], ["C", 0.6667, 0.8333, 0.1846], ["C", 0.5, 1.0, 0.1846], ["C", 0.6667, 0.3333, 0.1846], ["C", 0.8333, 0.6667, 0.1846], ["C", 0.8333, 0.1667, 0.1846], ["Si", 1.0, 0.5, 0.2274], ["Si", 0.1667, 0.8333, 0.2274], ["Si", 0.0, 0.0, 0.2274], ["Si", 0.1667, 0.3333, 0.2274], ["Si", 0.3333, 0.6667, 0.2274], ["Si", 0.3333, 0.1667, 0.2274], ["Si", 0.5, 0.5, 0.2274], ["Si", 0.6667, 0.8333, 0.2274], ["Si", 0.5, 1.0, 0.2274], ["Si", 0.6667, 0.3333, 0.2274], ["Si", 0.8333, 0.6667, 0.2274], ["Si", 0.8333, 0.1667, 0.2274], ["C", 0.1667, 0.6667, 0.2416], ["C", 0.3333, 0.0, 0.2416], ["C", 0.1667, 0.1667, 0.2416], ["C", 0.3333, 0.5, 0.2416], ["C", 0.5, 0.8333, 0.2416], ["C", 0.5, 0.3333, 0.2416], ["C", 0.6667, 0.6667, 0.2416], ["C", 0.8333, 0.0, 0.2416], ["C", 0.6667, 0.1667, 0.2416], ["C", 0.8333, 0.5, 0.2416], ["C", 0.0, 0.8333, 0.2416], ["C", 0.0, 0.3333, 0.2416], ["H", 0.1667, 0.6667, 0.2657], ["H", 0.3333, 0.0, 0.2657], ["H", 0.1667, 0.1667, 0.2657], ["H", 0.3333, 0.5, 0.2657], ["H", 0.5, 0.8333, 0.2657], ["H", 0.5, 0.3333, 0.2657], ["H", 0.6667, 0.6667, 0.2657], ["H", 0.8333, 0.0, 0.2657], ["H", 0.6667, 0.1667, 0.2657], ["H", 0.8333, 0.5, 0.2657], ["H", 0.0, 0.8333, 0.2657], ["H", 0.0, 0.3333, 0.2657], ["O", 0.9932, 0.564, 0.7334], ["Y", 0.0371, 0.15, 0.6888], ["Y", 0.5217, 0.6829, 0.9307], ["O", 0.2068, 0.6356, 0.8904], ["P", 0.8539, 0.028, 0.7435], ["P", 0.2024, 0.739, 0.8664], ["O", 0.6639, 0.8367, 0.9627], ["P", 0.8705, 0.399, 0.7999], ["O", 0.9898, 0.0101, 0.9658], ["O", 0.2053, 0.1652, 0.7842], ["O", 0.5228, 0.823, 0.8041], ["Y", 0.4413, 0.8581, 0.6931], ["O", 0.7006, 0.6572, 0.9088], ["O", 0.7488, 0.3158, 0.9023], ["O", 0.7504, 0.0621, 0.8698], ["O", 0.8157, 0.1738, 0.6547], ["O", 0.3911, 0.0796, 0.7898], ["O", 0.144, 0.8975, 0.7736], ["O", 0.7361, 0.0547, 0.7558], ["O", 0.306, 0.2828, 0.7038], ["Y", 0.5827, 0.7865, 0.7599], ["O", 0.517, 0.5096, 0.9613], ["O", 0.9871, 0.362, 0.7921], ["O", 0.5414, 0.3545, 0.7508], ["O", 0.6791, 0.1599, 0.7013], ["O", 0.521, 0.7138, 0.7108], ["O", 0.3451, 0.6746, 0.6573], ["O", 0.0143, 0.3373, 0.9194], ["O", 0.1483, 0.0243, 0.6993], ["P", 0.9808, 0.7419, 0.9396], ["O", 0.8357, 0.3835, 0.8345], ["O", 0.4466, 0.0874, 0.9124], ["P", 0.6717, 0.6424, 0.874], ["O", 0.1818, 0.9891, 0.8256], ["O", 0.8518, 0.6842, 0.9632], ["O", 0.9662, 0.9884, 0.6549], ["O", 0.0055, 0.1626, 0.742], ["O", 0.8218, 0.978, 0.71], ["Y", 0.3294, 0.8337, 0.7897], ["Y", 0.7309, 0.7547, 0.6843], ["Y", 0.0375, 0.9245, 0.8645], ["O", 0.949, 0.05, 0.8383], ["O", 0.5061, 0.4251, 0.8034], ["O", 0.5167, 0.8654, 0.9052], ["O", 0.9952, 0.5052, 0.6567], ["O", 0.8391, 0.6691, 0.6547], ["O", 0.1341, 0.3252, 0.9653], ["O", 0.1523, 0.4444, 0.7249], ["O", 0.8596, 0.2, 0.964], ["O", 0.4109, 0.107, 0.7083], ["P", 0.6804, 0.1763, 0.6678], ["O", 0.2276, 0.6988, 0.7102], ["O", 0.9995, 0.2852, 0.8621], ["Y", 0.1328, 0.134, 0.9314], ["O", 0.1901, 0.8411, 0.6563], ["O", 0.9666, 0.0707, 0.8933], ["Y", 0.3263, 0.8504, 0.9273], ["O", 0.0512, 0.6689, 0.8523], ["Y", 0.5691, 0.153, 0.7479], ["P", 0.3037, 0.142, 0.6934], ["O", 0.6756, 0.3099, 0.6557], ["P", 0.5269, 0.465, 0.7697], ["Y", 0.3481, 0.5039, 0.6882], ["P", 0.9179, 0.1218, 0.8646], ["Y", 0.5666, 0.8453, 0.8525], ["O", 0.7165, 0.2858, 0.7876], ["O", 0.3383, 0.6791, 0.9607], ["Y", 0.6033, 0.3291, 0.8291], ["O", 0.2137, 0.6208, 0.7659], ["O", 0.5043, 0.9964, 0.9619], ["P", 0.1439, 0.5812, 0.7342], ["O", 0.3999, 0.4904, 0.7607], ["O", 0.0078, 0.4749, 0.9659], ["O", 0.4553, 0.9064, 0.7468], ["O", 0.4599, 0.326, 0.9052], ["O", 0.6631, 0.6193, 0.7669], ["O", 0.7805, 0.7827, 0.8583], ["O", 0.1235, 0.7956, 0.9614], ["Y", 0.6747, 0.4453, 0.9261], ["O", 0.3026, 0.1606, 0.9626], ["Y", 0.9089, 0.7184, 0.7599], ["Y", 0.6653, 0.1028, 0.9202], ["O", 0.5209, 0.5285, 0.6581], ["P", 0.4028, 0.1761, 0.8913], ["Y", 0.0158, 0.6819, 0.6847], ["O", 0.2368, 0.1115, 0.89], ["Y", 0.9545, 0.4486, 0.8794], ["O", 0.522, 0.6336, 0.8718], ["O", 0.1657, 0.3356, 0.6571], ["O", 0.9461, 0.6089, 0.9212], ["O", 0.2226, 0.8712, 0.8842], ["O", 0.6524, 0.8591, 0.6545], ["O", 0.5376, 0.0389, 0.6548], ["P", 0.0028, 0.3392, 0.9525], ["O", 0.8431, 0.9017, 0.7626], ["O", 0.6755, 0.325, 0.964], ["O", 0.3391, 0.1648, 0.6582], ["O", 0.6788, 0.5098, 0.8638], ["P", 0.2262, 0.0397, 0.793], ["O", 0.3252, 0.7854, 0.8429], ["O", 0.4611, 0.1743, 0.8601], ["Y", 0.1621, 0.3406, 0.7707], ["O", 0.8761, 0.7263, 0.7141], ["O", 0.9022, 0.5505, 0.7912], ["O", 0.0144, 0.8704, 0.9203]]}, "structure_after_r2scan": {"lattice_angstrom": [[9.228, 5.328, 0.0], [-9.228, 5.328, 0.0], [0.0, 0.0, 44.298]], "sites_fractional": [["Si", 0.0017, 0.5022, 0.6201], ["Si", 0.1721, 0.834, 0.6195], ["Si", 0.9952, 0.9964, 0.6185], ["Si", 0.167, 0.3336, 0.6195], ["Si", 0.334, 0.6675, 0.6196], ["Si", 0.3325, 0.1655, 0.6202], ["Si", 0.5053, 0.5065, 0.6208], ["Si", 0.6646, 0.839, 0.6187], ["Si", 0.5038, 0.0041, 0.6157], ["Si", 0.6698, 0.3346, 0.6173], ["Si", 0.8361, 0.6683, 0.6179], ["Si", 0.8352, 0.1684, 0.6156], ["C", 0.1682, 0.6665, 0.6046], ["C", 0.3364, 0.0036, 0.6048], ["C", 0.1669, 0.1658, 0.6057], ["C", 0.3354, 0.5005, 0.6056], ["C", 0.4979, 0.8351, 0.604], ["C", 0.5008, 0.3348, 0.6067], ["C", 0.6687, 0.6713, 0.605], ["C", 0.8323, 0.0015, 0.6034], ["C", 0.6691, 0.1695, 0.6026], ["C", 0.8338, 0.4999, 0.6043], ["C", 0.0038, 0.8344, 0.6045], ["C", 0.002, 0.3352, 0.6048], ["Si", 0.1667, 0.6663, 0.5623], ["Si", 0.3332, 0.0003, 0.5619], ["Si", 0.1669, 0.1664, 0.5625], ["Si", 0.3336, 0.5, 0.5626], ["Si", 0.499, 0.833, 0.5616], ["Si", 0.4998, 0.3339, 0.5626], ["Si", 0.6668, 0.6675, 0.5623], ["Si", 0.8331, 0.9999, 0.5614], ["Si", 0.6671, 0.1672, 0.5606], ["Si", 0.8336, 0.5, 0.5619], ["Si", 0.0009, 0.8334, 0.5621], ["Si", 0.0009, 0.3341, 0.562], ["C", 0.1667, 0.5, 0.5477], ["C", 0.3333, 0.8333, 0.5477], ["C", 0.1667, 1.0, 0.5477], ["C", 0.3333, 0.3333, 0.5477], ["C", 0.5, 0.6667, 0.5477], ["C", 0.5, 0.1667, 0.5477], ["C", 0.6667, 0.5, 0.5477], ["C", 0.8333, 0.8333, 0.5477], ["C", 0.6667, 1.0, 0.5477], ["C", 0.8333, 0.3333, 0.5477], ["C", 0.0, 0.6667, 0.5477], ["C", 0.0, 0.1667, 0.5477], ["Si", 0.1667, 0.5, 0.505], ["Si", 0.3333, 0.8333, 0.505], ["Si", 0.1667, 1.0, 0.505], ["Si", 0.3333, 0.3333, 0.505], ["Si", 0.5, 0.6667, 0.505], ["Si", 0.5, 0.1667, 0.505], ["Si", 0.6667, 0.5, 0.505], ["Si", 0.8333, 0.8333, 0.505], ["Si", 0.6667, 1.0, 0.505], ["Si", 0.8333, 0.3333, 0.505], ["Si", 0.0, 0.6667, 0.505], ["Si", 0.0, 0.1667, 0.505], ["C", 0.1667, 0.6667, 0.4907], ["C", 0.3333, 0.0, 0.4907], ["C", 0.1667, 0.1667, 0.4907], ["C", 0.3333, 0.5, 0.4907], ["C", 0.5, 0.8333, 0.4907], ["C", 0.5, 0.3333, 0.4907], ["C", 0.6667, 0.6667, 0.4907], ["C", 0.8333, 0.0, 0.4907], ["C", 0.6667, 0.1667, 0.4907], ["C", 0.8333, 0.5, 0.4907], ["C", 0.0, 0.8333, 0.4907], ["C", 0.0, 0.3333, 0.4907], ["Si", 0.1667, 0.6667, 0.4481], ["Si", 0.3333, 0.0, 0.4481], ["Si", 0.1667, 0.1667, 0.4481], ["Si", 0.3333, 0.5, 0.4481], ["Si", 0.5, 0.8333, 0.4481], ["Si", 0.5, 0.3333, 0.4481], ["Si", 0.6667, 0.6667, 0.4481], ["Si", 0.8333, 0.0, 0.4481], ["Si", 0.6667, 0.1667, 0.4481], ["Si", 0.8333, 0.5, 0.4481], ["Si", 0.0, 0.8333, 0.4481], ["Si", 0.0, 0.3333, 0.4481], ["C", 1.0, 0.5, 0.434], ["C", 0.1667, 0.8333, 0.434], ["C", 0.0, 0.0, 0.434], ["C", 0.1667, 0.3333, 0.434], ["C", 0.3333, 0.6667, 0.434], ["C", 0.3333, 0.1667, 0.434], ["C", 0.5, 0.5, 0.434], ["C", 0.6667, 0.8333, 0.434], ["C", 0.5, 1.0, 0.434], ["C", 0.6667, 0.3333, 0.434], ["C", 0.8333, 0.6667, 0.434], ["C", 0.8333, 0.1667, 0.434], ["Si", 1.0, 0.5, 0.3913], ["Si", 0.1667, 0.8333, 0.3913], ["Si", 0.0, 0.0, 0.3913], ["Si", 0.1667, 0.3333, 0.3913], ["Si", 0.3333, 0.6667, 0.3913], ["Si", 0.3333, 0.1667, 0.3913], ["Si", 0.5, 0.5, 0.3913], ["Si", 0.6667, 0.8333, 0.3913], ["Si", 0.5, 1.0, 0.3913], ["Si", 0.6667, 0.3333, 0.3913], ["Si", 0.8333, 0.6667, 0.3913], ["Si", 0.8333, 0.1667, 0.3913], ["C", 0.1667, 0.6667, 0.377], ["C", 0.3333, 0.0, 0.377], ["C", 0.1667, 0.1667, 0.377], ["C", 0.3333, 0.5, 0.377], ["C", 0.5, 0.8333, 0.377], ["C", 0.5, 0.3333, 0.377], ["C", 0.6667, 0.6667, 0.377], ["C", 0.8333, 0.0, 0.377], ["C", 0.6667, 0.1667, 0.377], ["C", 0.8333, 0.5, 0.377], ["C", 0.0, 0.8333, 0.377], ["C", 0.0, 0.3333, 0.377], ["H", 0.1667, 0.6667, 0.3529], ["H", 0.3333, 0.0, 0.3529], ["H", 0.1667, 0.1667, 0.3529], ["H", 0.3333, 0.5, 0.3529], ["H", 0.5, 0.8333, 0.3529], ["H", 0.5, 0.3333, 0.3529], ["H", 0.6667, 0.6667, 0.3529], ["H", 0.8333, 0.0, 0.3529], ["H", 0.6667, 0.1667, 0.3529], ["H", 0.8333, 0.5, 0.3529], ["H", 0.0, 0.8333, 0.3529], ["H", 0.0, 0.3333, 0.3529], ["Si", 0.9994, 0.4966, 0.0031], ["Si", 0.1583, 0.8274, 0.0003], ["Si", 0.9965, 0.0014, 0.001], ["Si", 0.1657, 0.3309, 0.0034], ["Si", 0.3354, 0.668, 0.9976], ["Si", 0.3278, 0.1639, 0.9977], ["Si", 0.5027, 0.4977, 0.9976], ["Si", 0.6657, 0.8337, 0.9987], ["Si", 0.4993, 0.9963, 0.9982], ["Si", 0.664, 0.3281, 0.9994], ["Si", 0.8338, 0.6689, 0.0011], ["Si", 0.832, 0.1656, 0.0028], ["C", 0.1667, 0.6653, 0.0135], ["C", 0.3295, 0.9957, 0.0119], ["C", 0.1656, 0.1658, 0.0152], ["C", 0.3346, 0.5002, 0.0125], ["C", 0.4985, 0.8314, 0.0138], ["C", 0.4977, 0.3299, 0.0129], ["C", 0.6666, 0.6661, 0.0134], ["C", 0.8299, 0.9991, 0.0148], ["C", 0.6644, 0.1633, 0.0142], ["C", 0.8326, 0.4995, 0.0137], ["C", 0.9986, 0.8336, 0.0147], ["C", 0.9989, 0.3314, 0.0165], ["Si", 0.1676, 0.6672, 0.0568], ["Si", 0.3326, 0.999, 0.0558], ["Si", 0.167, 0.1666, 0.0572], ["Si", 0.3346, 0.5006, 0.0562], ["Si", 0.4997, 0.8329, 0.0562], ["Si", 0.4992, 0.3326, 0.0559], ["Si", 0.6664, 0.6664, 0.0563], ["Si", 0.832, 0.9995, 0.0571], ["Si", 0.6655, 0.1652, 0.0568], ["Si", 0.8326, 0.4999, 0.0569], ["Si", 1.0, 0.8336, 0.0572], ["Si", 0.9996, 0.3325, 0.0583], ["C", 0.1667, 0.5, 0.0709], ["C", 0.3333, 0.8333, 0.0709], ["C", 0.1667, 1.0, 0.0709], ["C", 0.3333, 0.3333, 0.0709], ["C", 0.5, 0.6667, 0.0709], ["C", 0.5, 0.1667, 0.0709], ["C", 0.6667, 0.5, 0.0709], ["C", 0.8333, 0.8333, 0.0709], ["C", 0.6667, 1.0, 0.0709], ["C", 0.8333, 0.3333, 0.0709], ["C", 0.0, 0.6667, 0.0709], ["C", 0.0, 0.1667, 0.0709], ["Si", 0.1667, 0.5, 0.1137], ["Si", 0.3333, 0.8333, 0.1137], ["Si", 0.1667, 1.0, 0.1137], ["Si", 0.3333, 0.3333, 0.1137], ["Si", 0.5, 0.6667, 0.1137], ["Si", 0.5, 0.1667, 0.1137], ["Si", 0.6667, 0.5, 0.1137], ["Si", 0.8333, 0.8333, 0.1137], ["Si", 0.6667, 1.0, 0.1137], ["Si", 0.8333, 0.3333, 0.1137], ["Si", 0.0, 0.6667, 0.1137], ["Si", 0.0, 0.1667, 0.1137], ["C", 0.1667, 0.6667, 0.1279], ["C", 0.3333, 0.0, 0.1279], ["C", 0.1667, 0.1667, 0.1279], ["C", 0.3333, 0.5, 0.1279], ["C", 0.5, 0.8333, 0.1279], ["C", 0.5, 0.3333, 0.1279], ["C", 0.6667, 0.6667, 0.1279], ["C", 0.8333, 0.0, 0.1279], ["C", 0.6667, 0.1667, 0.1279], ["C", 0.8333, 0.5, 0.1279], ["C", 0.0, 0.8333, 0.1279], ["C", 0.0, 0.3333, 0.1279], ["Si", 0.1667, 0.6667, 0.1705], ["Si", 0.3333, 0.0, 0.1705], ["Si", 0.1667, 0.1667, 0.1705], ["Si", 0.3333, 0.5, 0.1705], ["Si", 0.5, 0.8333, 0.1705], ["Si", 0.5, 0.3333, 0.1705], ["Si", 0.6667, 0.6667, 0.1705], ["Si", 0.8333, 0.0, 0.1705], ["Si", 0.6667, 0.1667, 0.1705], ["Si", 0.8333, 0.5, 0.1705], ["Si", 0.0, 0.8333, 0.1705], ["Si", 0.0, 0.3333, 0.1705], ["C", 1.0, 0.5, 0.1846], ["C", 0.1667, 0.8333, 0.1846], ["C", 0.0, 0.0, 0.1846], ["C", 0.1667, 0.3333, 0.1846], ["C", 0.3333, 0.6667, 0.1846], ["C", 0.3333, 0.1667, 0.1846], ["C", 0.5, 0.5, 0.1846], ["C", 0.6667, 0.8333, 0.1846], ["C", 0.5, 1.0, 0.1846], ["C", 0.6667, 0.3333, 0.1846], ["C", 0.8333, 0.6667, 0.1846], ["C", 0.8333, 0.1667, 0.1846], ["Si", 1.0, 0.5, 0.2274], ["Si", 0.1667, 0.8333, 0.2274], ["Si", 0.0, 0.0, 0.2274], ["Si", 0.1667, 0.3333, 0.2274], ["Si", 0.3333, 0.6667, 0.2274], ["Si", 0.3333, 0.1667, 0.2274], ["Si", 0.5, 0.5, 0.2274], ["Si", 0.6667, 0.8333, 0.2274], ["Si", 0.5, 1.0, 0.2274], ["Si", 0.6667, 0.3333, 0.2274], ["Si", 0.8333, 0.6667, 0.2274], ["Si", 0.8333, 0.1667, 0.2274], ["C", 0.1667, 0.6667, 0.2416], ["C", 0.3333, 0.0, 0.2416], ["C", 0.1667, 0.1667, 0.2416], ["C", 0.3333, 0.5, 0.2416], ["C", 0.5, 0.8333, 0.2416], ["C", 0.5, 0.3333, 0.2416], ["C", 0.6667, 0.6667, 0.2416], ["C", 0.8333, 0.0, 0.2416], ["C", 0.6667, 0.1667, 0.2416], ["C", 0.8333, 0.5, 0.2416], ["C", 0.0, 0.8333, 0.2416], ["C", 0.0, 0.3333, 0.2416], ["H", 0.1667, 0.6667, 0.2657], ["H", 0.3333, 0.0, 0.2657], ["H", 0.1667, 0.1667, 0.2657], ["H", 0.3333, 0.5, 0.2657], ["H", 0.5, 0.8333, 0.2657], ["H", 0.5, 0.3333, 0.2657], ["H", 0.6667, 0.6667, 0.2657], ["H", 0.8333, 0.0, 0.2657], ["H", 0.6667, 0.1667, 0.2657], ["H", 0.8333, 0.5, 0.2657], ["H", 0.0, 0.8333, 0.2657], ["H", 0.0, 0.3333, 0.2657], ["O", 0.9978, 0.5612, 0.7324], ["Y", 0.0362, 0.1423, 0.6887], ["Y", 0.5241, 0.681, 0.9311], ["O", 0.2076, 0.6271, 0.8901], ["P", 0.8508, 0.0153, 0.7433], ["P", 0.2023, 0.7311, 0.8664], ["O", 0.6649, 0.8369, 0.9624], ["P", 0.8669, 0.3861, 0.7994], ["O", 0.9872, 0.0051, 0.9655], ["O", 0.2038, 0.1519, 0.7829], ["O", 0.5195, 0.8118, 0.8037], ["Y", 0.4467, 0.8496, 0.6924], ["O", 0.7005, 0.6532, 0.9086], ["O", 0.7473, 0.3095, 0.9018], ["O", 0.7506, 0.056, 0.8686], ["O", 0.8147, 0.1708, 0.6544], ["O", 0.3869, 0.0649, 0.7886], ["O", 0.1403, 0.8845, 0.7727], ["O", 0.732, 0.0412, 0.7552], ["O", 0.2995, 0.2732, 0.7032], ["Y", 0.5797, 0.7745, 0.7596], ["O", 0.5164, 0.507, 0.961], ["O", 0.9833, 0.3504, 0.7909], ["O", 0.5423, 0.3452, 0.7498], ["O", 0.6782, 0.1547, 0.7011], ["O", 0.5192, 0.7021, 0.7105], ["O", 0.3461, 0.6704, 0.6564], ["O", 0.0137, 0.3323, 0.9192], ["O", 0.1471, 0.0132, 0.699], ["P", 0.98, 0.738, 0.9395], ["O", 0.8379, 0.376, 0.8342], ["O", 0.4459, 0.082, 0.912], ["P", 0.6744, 0.6379, 0.8738], ["O", 0.1783, 0.9763, 0.8246], ["O", 0.8507, 0.6812, 0.9627], ["O", 0.9685, 0.988, 0.6543], ["O", 0.0018, 0.1506, 0.7418], ["O", 0.82, 0.966, 0.7098], ["Y", 0.3264, 0.8214, 0.7892], ["Y", 0.7236, 0.7389, 0.6844], ["Y", 0.039, 0.9186, 0.8642], ["O", 0.9529, 0.0452, 0.8382], ["O", 0.5062, 0.4121, 0.8027], ["O", 0.5172, 0.8611, 0.9051], ["O", 0.9968, 0.5048, 0.6561], ["O", 0.8404, 0.6664, 0.6544], ["O", 0.1342, 0.3226, 0.9649], ["O", 0.1444, 0.4281, 0.7247], ["O", 0.8594, 0.1973, 0.9637], ["O", 0.4116, 0.1034, 0.7077], ["P", 0.6794, 0.1722, 0.6678], ["O", 0.232, 0.681, 0.7086], ["O", 0.0002, 0.2791, 0.8616], ["Y", 0.1288, 0.1264, 0.9313], ["O", 0.1904, 0.8372, 0.6556], ["O", 0.9643, 0.0639, 0.8932], ["Y", 0.327, 0.8458, 0.9274], ["O", 0.0512, 0.6611, 0.8522], ["Y", 0.5649, 0.1413, 0.7478], ["P", 0.3012, 0.134, 0.6931], ["O", 0.674, 0.3056, 0.6557], ["P", 0.5253, 0.4529, 0.7691], ["Y", 0.34, 0.4964, 0.6873], ["P", 0.9183, 0.1156, 0.8642], ["Y", 0.5655, 0.8388, 0.8518], ["O", 0.7118, 0.2707, 0.7881], ["O", 0.3389, 0.6761, 0.9605], ["Y", 0.6063, 0.3247, 0.8299], ["O", 0.2164, 0.6105, 0.7648], ["O", 0.5037, 0.9938, 0.9616], ["P", 0.1445, 0.5698, 0.7334], ["O", 0.3966, 0.4756, 0.7601], ["O", 0.0078, 0.4719, 0.9653], ["O", 0.4515, 0.8945, 0.7459], ["O", 0.4606, 0.3208, 0.9038], ["O", 0.6598, 0.608, 0.766], ["O", 0.7852, 0.7757, 0.8578], ["O", 0.1226, 0.7921, 0.9611], ["Y", 0.6732, 0.4398, 0.9257], ["O", 0.3022, 0.1575, 0.962], ["Y", 0.9058, 0.7069, 0.7594], ["Y", 0.6645, 0.0981, 0.9208], ["O", 0.5155, 0.521, 0.6577], ["P", 0.4012, 0.1691, 0.8908], ["Y", 0.0187, 0.6804, 0.6843], ["O", 0.2355, 0.105, 0.8898], ["Y", 0.9544, 0.4417, 0.8791], ["O", 0.5251, 0.6285, 0.8706], ["O", 0.1623, 0.3295, 0.6566], ["O", 0.946, 0.6057, 0.9209], ["O", 0.2233, 0.8634, 0.8842], ["O", 0.6529, 0.852, 0.6548], ["O", 0.5376, 0.0342, 0.6546], ["P", 0.0028, 0.3359, 0.9522], ["O", 0.8401, 0.8893, 0.7623], ["O", 0.6742, 0.321, 0.9635], ["O", 0.3359, 0.1585, 0.6578], ["O", 0.6824, 0.5049, 0.8642], ["P", 0.2231, 0.0262, 0.7921], ["O", 0.3239, 0.7777, 0.8426], ["O", 0.4569, 0.1641, 0.8594], ["Y", 0.1597, 0.3273, 0.7706], ["O", 0.8729, 0.7154, 0.7139], ["O", 0.8949, 0.5352, 0.7899], ["O", 0.0144, 0.8662, 0.92]]}, "definitions": "The barrier for holes is the channel's valence edge less the insulator's, and that for electrons is the insulator's conduction edge less the channel's. By our own rule, the glass's valence edge passes over one filled level for every 20 anions, which in oxides usually puts it 0.2 to 0.7 eV under the highest, and with nitrogen can put it further. Its conduction edge passes over up to as many empty levels that are spread over fewer than ten atoms.", "run_times": ["r²SCAN and HSE06 on the channel's crystal (8 atoms): 8 s on 16 vCPUs (Intel Xeon).", "melt, quench and vibrations of the glass with PET-MAD, 6 runs (104 atoms): 1,890 to 2,633 s each on 4 vCPUs (AMD EPYC).", "r²SCAN relaxation of the glass in the DFT code, 6 runs (104 atoms): 141 to 347 s each on 16 vCPUs (AMD EPYC, Intel Xeon).", "levels of the glass in the DFT code, once with HSE06 and twice with dielectric-dependent PBE0, 6 runs (104 atoms): 183 to 404 s each on 16 vCPUs (AMD EPYC, Intel Xeon).", "melt and quench of the insulator on the channel with PET-MAD, 10 runs (273 atoms): 1,153 to 1,416 s each on 16 vCPUs (AMD EPYC).", "r²SCAN relaxation of the stack in the DFT code, 10 runs (369 atoms): 202 to 461 s each on 16 vCPUs (AMD EPYC, Intel Xeon)."]}